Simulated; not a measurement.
{"formula": "CsBi(SO4)2", "space_group": "R-3", "property": "orbital make-up of the electronic states", "method": {"name": "r²SCAN, with Löwdin's projections of the states", "program": "our DFT code", "known_error": "In our tests on 61 crystals, our DFT code and VASP agreed within 0.05 eV on a centre and 1 point on a share nine times in ten, but another choice of orbitals often changes a share by 10 to 60% of itself, and typically moves a centre by 0.1 eV, or by 0.3 for an early metal's d and 0.7 for a metal's p."}, "notes": ["Our DFT code projects the states on free atoms' orbitals, made orthogonal by Löwdin's method, and our own script averages over energy, so counts and shares are approximate.", "A shell's centre is the mean energy of the middle 80% of its filled states, over all its element's atoms, and its marks are the means around their 10% and 90% points. Its count includes its share of the bonds, so a formally empty shell has one too.", "What a shell has below the lowest energy that is counted, as in the 2s bands of N, O and F, is left out, so its count can be short.", "Energies are from the valence-band top, and states are counted down to −12 eV, or −17 for Cs 5p and Bi 6s. A shell may have gaps between its marks, so its centre is a mean and needn't be a level. Weight in a distant band can pull a mark far out, and the centre too.", "The shares of the highest filled and the lowest empty state are means over any states that are degenerate with them. Those within 0.3 eV can differ, since a flatter band nearby can outweigh that state.", "The rest of the states lies in shells that aren't named, such as most elements' outer s, or in no orbital, as between the atoms. Most metals' empty p shells aren't projected on, so their neighbours' counts and shares take in part of that weight.", "The empty d shell of Cs isn't projected on, so the other atoms' shares take in part of that weight.", "These states are calculated without spin–orbit coupling, which would split Bi 6p and Cs 5p.", "The remaining notes are on the crystal's structure and ground state.", "With spin–orbit coupling a gap in r²SCAN is usually too narrow, so it needn't be nearer the real one than the gap without."], "caution": "The crystal's structure or ground state is in some doubt; see the notes after the results.", "values": {"filled_shells": {"Cs 5p": {"electrons_per_atom": 6.0, "centre_eV": -5.46, "lower_mark_eV": -6.0, "upper_mark_eV": -4.5}, "Bi 6s": {"electrons_per_atom": 1.9, "centre_eV": -8.04, "lower_mark_eV": -11.1, "upper_mark_eV": -0.9}, "Bi 6p": {"electrons_per_atom": 1.1, "centre_eV": -5.34, "lower_mark_eV": -9.0, "upper_mark_eV": -1.7}, "S 3p": {"electrons_per_atom": 1.2, "centre_eV": -6.08, "lower_mark_eV": -7.2, "upper_mark_eV": -3.7}, "O 2p": {"electrons_per_atom": 4.9, "centre_eV": -2.9, "lower_mark_eV": -7.1, "upper_mark_eV": -0.5}}, "shares_within_0.3_eV_of_the_valence_band_top_percent": {"O 2p": 88, "Bi 6s": 9, "the rest": 2}, "shares_within_0.3_eV_of_the_conduction_band_bottom_percent": {"Bi 6p": 67, "O 2p": 12, "S 3p": 3, "the rest": 17}, "shares_of_the_highest_filled_state_percent": {"O 2p": 88, "Bi 6s": 10, "the rest": 2}, "shares_of_the_lowest_empty_state_percent": {"Bi 6p": 56, "O 2p": 11, "S 3p": 1, "the rest": 32}}, "structure": {"cell": {"a": 5.167, "c": 26.391}, "sites": [["Cs", "3a", 0, 0, 0], ["Bi", "3b", 0, 0, 0.5], ["S", "6c", 0, 0, 0.2393], ["O", "6c", 0, 0, 0.2942], ["O", "18f", 0, 0.2713, 0.2196]], "relaxed_in": "r²SCAN", "starting_structure": "a calculated one from the Alexandria database"}, "ground_state": {"method": "r²SCAN", "program": "our DFT code", "energy_above_hull_meV_per_atom": 23, "magnetic_order": "none"}, "notes_on_the_results": {"notes": ["The highest energy at which Cs 5p holds most of the states is −5.14 eV, with no empty range between that and the next filled states.", "The remaining notes are on the crystal's structure and ground state.", "The crystal lies 23 meV per atom above another structure of this formula, one built by analogy with a form of TlBiS₂O₈, in space group C2/c.", "Without spin–orbit coupling, a wide gap in r²SCAN of an oxide of Bi is typically within about 10% of the measured edge of absorption."]}, "run_times": {"this_property": ["Our DFT code, r²SCAN single point with density of states (12 atoms, 6×6×6 k-mesh, 13×13×13 k-mesh for the density of states): 18 s on 16 vCPUs (AMD EPYC)."]}}